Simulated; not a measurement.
{"formula": "La2InRhO6", "space_group": "P2_1/c", "property": "band gap", "method": {"name": "HSE06, without phonons or spin–orbit coupling, but for the values that name the coupling", "program": "dft"}, "notes": ["If this gap lies between the filled and the empty d levels of Rh, excitations within that shell can absorb light far below it.", "Coordinates of k are in the reciprocal axes of the conventional cell."], "values": {"band_gap_eV": 3.09, "gap_type": "direct", "valence_top_at": "zone-boundary point k = (0.5, 0.5, −0.5)", "conduction_bottom_at": "zone-boundary point k = (0.5, 0.5, −0.5)", "least_direct_gap_eV": 3.09, "band_gap_with_spin_orbit_eV": 3.04}, "structure": {"cell": {"a": 5.643, "b": 5.835, "c": 9.778, "beta": 124.56}, "sites": [["La", "4e", 0.2655, 0.0552, 0.7503], ["In", "2a", 0, 0, 0], ["Rh", "2d", 0.5, 0, 0.5], ["O", "4e", 0.1543, 0.0326, 0.2562], ["O", "4e", 0.257, 0.698, 0.0524], ["O", "4e", 0.3612, 0.2071, 0.0543]], "relaxed_in": "r²SCAN", "starting_structure": "a calculated one from the Alexandria database"}, "ground_state": {"method": "r²SCAN", "program": "dft", "energy_above_hull_meV_per_atom": 13, "band_gap_eV": 1.71, "magnetic_order": "none"}, "notes_on_the_results": {"notes": ["The gap with spin–orbit coupling is HSE06's, less the 0.05 eV that the coupling takes from the gap in r²SCAN on this structure."], "on_the_method": {"known_error": "In our tests on 13 compounds of Ru, Rh or Os without moments, to which it gave under 2.3 eV, HSE06's gap was always wider than the measured one, by 0.35 eV on average."}}, "run_times": {"this_property": ["HSE06 single point with band energies (20 atoms, 36 k-points, bands at 7 k-points): 41 s on 16 vCPUs (AMD EPYC).", "r²SCAN+SOC single point with band energies (20 atoms, 36 k-points, with a search for the band edges over many further k-points): 26 s on 16 vCPUs (AMD EPYC).", "Together these used 18 vCPU-minutes.", "Of these, the runs added for a study of the band edges with spin–orbit coupling (methods run: r²SCAN+SOC) used 6.9 vCPU-minutes.", "A calculation may also rest on runs that weren't added for it."]}}